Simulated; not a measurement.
{"formula": "C4H14Cl2NO8Sm", "space_group": "P2_1", "property": "infrared spectrum", "method": {"name": "r²SCAN+rVV10, from the harmonic vibrations at Γ and the Born charges, with the response to a field in r²SCAN", "program": "our DFT code", "known_error": "In our tests of r²SCAN on 200 measured infrared and Raman lines of 41 crystals, half of the frequencies were within 1.6% and nine in ten within 7%, soft ones worst, but no intensity was compared with a measurement; none of those tests used our PAW files with 4f in the core."}, "notes": ["By symmetry, the optical modes are 89A + 88B, seen in both Raman and infrared spectra.", "Only a few kinds of bond are examined in naming a mode's motion, so it may also stretch others.", "The lines are at their harmonic, transverse frequencies. Stability away from Γ wasn't calculated. Intensities are areas, averaged over directions and for a mole of the formula as it's written. A relative one has the largest as 100. Brackets give the direction of the field that is absorbed. Only the main shares of the kinetic energy are given.", "Harmonic stretches of bonds to H lie several per cent above the real ones.", "The remaining notes are on the crystal's structure and ground state.", "Sm is calculated as trivalent, with its 4f electrons held in the core, so their moment and levels are left out. Its PAW file is pslibrary's, regenerated with an added f projector that was set by agreement with VASP.", "Sm's empty 4f level may really lie below the conduction band, and narrow the gap.", "The gap in r²SCAN+rVV10 is usually too narrow, unless a real 4f level lies inside it."], "caution": "Some of these results are doubtful; see the notes after them.", "values": {"infrared_active_lines": 177, "strongest_line_cm-1": 3548, "its_intensity_km_per_mol": 2440, "total_intensity_km_per_mol": 23008, "highest_polar_longitudinal_frequency_cm-1": 3597, "lines": [{"frequency_cm-1": 35, "symmetry": "B (⊥ b)", "relative_intensity": 0, "raman_active": true, "kinetic_energy": "O 76%", "motion": "shifts H₂O groups"}, {"frequency_cm-1": 36, "symmetry": "A (∥ b)", "relative_intensity": 0, "raman_active": true, "kinetic_energy": "Cl 52%, O 37%"}, {"frequency_cm-1": 47, "symmetry": "A (∥ b)", "relative_intensity": 0, "raman_active": true, "kinetic_energy": "O 44%, Cl 37%"}, {"frequency_cm-1": 58, "symmetry": "A (∥ b)", "relative_intensity": 0, "raman_active": true, "kinetic_energy": "O 42%, Sm 23%, Cl 20%"}, {"frequency_cm-1": 59, "symmetry": "B (⊥ b)", "relative_intensity": 0, "raman_active": true, "kinetic_energy": "O 40%, Sm 32%"}, {"frequency_cm-1": 66, "symmetry": "A (∥ b)", "relative_intensity": 0, "raman_active": true, "kinetic_energy": "Sm 42%, O 35%, Cl 17%"}, {"frequency_cm-1": 70, "symmetry": "B (⊥ b)", "relative_intensity": 0, "raman_active": true, "kinetic_energy": "Cl 62%, O 33%"}, {"frequency_cm-1": 89, "symmetry": "A (∥ b)", "relative_intensity": 0, "raman_active": true, "kinetic_energy": "Cl 71%, O 22%"}, {"frequency_cm-1": 90, "symmetry": "B (⊥ b)", "relative_intensity": 0, "raman_active": true, "kinetic_energy": "Cl 55%, O 19%"}, {"frequency_cm-1": 93, "symmetry": "B (⊥ b)", "relative_intensity": 1, "raman_active": true, "kinetic_energy": "Cl 43%, O 42%"}, {"frequency_cm-1": 93, "symmetry": "A (∥ b)", "relative_intensity": 0, "raman_active": true, "kinetic_energy": "O 46%, Cl 41%"}, {"frequency_cm-1": 104, "symmetry": "B (⊥ b)", "relative_intensity": 0, "raman_active": true, "kinetic_energy": "Cl 67%, O 24%"}, {"frequency_cm-1": 106, "symmetry": "A (∥ b)", "relative_intensity": 0, "raman_active": true, "kinetic_energy": "Cl 54%, O 20%"}, {"frequency_cm-1": 106, "symmetry": "A (∥ b)", "relative_intensity": 0, "raman_active": true, "kinetic_energy": "Cl 44%, O 43%"}, {"frequency_cm-1": 113, "symmetry": "A (∥ b)", "relative_intensity": 1, "raman_active": true, "kinetic_energy": "O 48%, Cl 35%"}, {"frequency_cm-1": 114, "symmetry": "B (⊥ b)", "relative_intensity": 0, "raman_active": true, "kinetic_energy": "O 56%, Cl 33%"}, {"frequency_cm-1": 117, "symmetry": "B (⊥ b)", "relative_intensity": 0, "raman_active": true, "kinetic_energy": "O 62%, Cl 17%"}, {"frequency_cm-1": 124, "symmetry": "B (⊥ b)", "relative_intensity": 0, "raman_active": true, "kinetic_energy": "O 54%, Cl 27%"}, {"frequency_cm-1": 125, "symmetry": "A (∥ b)", "relative_intensity": 2, "raman_active": true, "kinetic_energy": "O 65%"}, {"frequency_cm-1": 131, "symmetry": "A (∥ b)", "relative_intensity": 0, "raman_active": true, "kinetic_energy": "O 40%, Cl 28%"}, {"frequency_cm-1": 131, "symmetry": "B (⊥ b)", "relative_intensity": 0, "raman_active": true, "kinetic_energy": "Cl 55%, O 30%"}, {"frequency_cm-1": 135, "symmetry": "B (⊥ b)", "relative_intensity": 2, "raman_active": true, "kinetic_energy": "O 25%, Sm 23%, Cl 20%"}, {"frequency_cm-1": 140, "symmetry": "A (∥ b)", "relative_intensity": 2, "raman_active": true, "kinetic_energy": "O 54%, C 24%"}, {"frequency_cm-1": 147, "symmetry": "B (⊥ b)", "relative_intensity": 1, "raman_active": true, "kinetic_energy": "O 51%, Sm 31%"}, {"frequency_cm-1": 149, "symmetry": "A (∥ b)", "relative_intensity": 0, "raman_active": true, "kinetic_energy": "O 42%, Sm 23%, Cl 22%"}, {"frequency_cm-1": 153, "symmetry": "A (∥ b)", "relative_intensity": 0, "raman_active": true, "kinetic_energy": "O 48%, Cl 30%"}, {"frequency_cm-1": 155, "symmetry": "A (∥ b)", "relative_intensity": 0, "raman_active": true, "kinetic_energy": "O 63%, Cl 15%"}, {"frequency_cm-1": 155, "symmetry": "B (⊥ b)", "relative_intensity": 0, "raman_active": true, "kinetic_energy": "O 59%"}, {"frequency_cm-1": 159, "symmetry": "B (⊥ b)", "relative_intensity": 4, "raman_active": true, "kinetic_energy": "Cl 32%, O 28%, Sm 23%"}, {"frequency_cm-1": 163, "symmetry": "B (⊥ b)", "relative_intensity": 0, "raman_active": true, "kinetic_energy": "O 53%, Cl 21%"}, {"frequency_cm-1": 163, "symmetry": "A (∥ b)", "relative_intensity": 0, "raman_active": true, "kinetic_energy": "O 51%, Cl 16%"}, {"frequency_cm-1": 171, "symmetry": "A (∥ b)", "relative_intensity": 3, "raman_active": true, "kinetic_energy": "Sm 42%, O 41%"}, {"frequency_cm-1": 173, "symmetry": "B (⊥ b)", "relative_intensity": 2, "raman_active": true, "kinetic_energy": "O 77%"}, {"frequency_cm-1": 187, "symmetry": "A (∥ b)", "relative_intensity": 0, "raman_active": true, "kinetic_energy": "O 57%"}, {"frequency_cm-1": 194, "symmetry": "B (⊥ b)", "relative_intensity": 0, "raman_active": true, "kinetic_energy": "O 49%, C 17%"}, {"frequency_cm-1": 200, "symmetry": "A (∥ b)", "relative_intensity": 0, "raman_active": true, "kinetic_energy": "O 52%"}, {"frequency_cm-1": 207, "symmetry": "B (⊥ b)", "relative_intensity": 2, "raman_active": true, "kinetic_energy": "O 68%"}, {"frequency_cm-1": 213, "symmetry": "A (∥ b)", "relative_intensity": 0, "raman_active": true, "kinetic_energy": "O 59%, N 16%", "motion": "bends C₄H₆O₄N groups"}, {"frequency_cm-1": 222, "symmetry": "B (⊥ b)", "relative_intensity": 2, "raman_active": true, "kinetic_energy": "O 58%, N 17%"}, {"frequency_cm-1": 227, "symmetry": "B (⊥ b)", "relative_intensity": 1, "raman_active": true, "kinetic_energy": "O 42%, N 18%, H 15%"}, {"frequency_cm-1": 230, "symmetry": "A (∥ b)", "relative_intensity": 0, "raman_active": true, "kinetic_energy": "O 80%"}, {"frequency_cm-1": 230, "symmetry": "B (⊥ b)", "relative_intensity": 3, "raman_active": true, "kinetic_energy": "O 56%"}, {"frequency_cm-1": 232, "symmetry": "A (∥ b)", "relative_intensity": 4, "raman_active": true, "kinetic_energy": "O 53%, N 17%"}, {"frequency_cm-1": 239, "symmetry": "B (⊥ b)", "relative_intensity": 0, "raman_active": true, "kinetic_energy": "O 79%"}, {"frequency_cm-1": 239, "symmetry": "A (∥ b)", "relative_intensity": 2, "raman_active": true, "kinetic_energy": "O 74%", "motion": "shifts H₂O groups"}, {"frequency_cm-1": 242, "symmetry": "A (∥ b)", "relative_intensity": 0, "raman_active": true, "kinetic_energy": "O 65%", "motion": "bends C₄H₆O₄N groups"}, {"frequency_cm-1": 246, "symmetry": "B (⊥ b)", "relative_intensity": 4, "raman_active": true, "kinetic_energy": "O 77%"}, {"frequency_cm-1": 263, "symmetry": "B (⊥ b)", "relative_intensity": 1, "raman_active": true, "kinetic_energy": "O 77%", "motion": "shifts H₂O groups"}, {"frequency_cm-1": 264, "symmetry": "A (∥ b)", "relative_intensity": 0, "raman_active": true, "kinetic_energy": "O 76%", "motion": "shifts H₂O groups"}, {"frequency_cm-1": 285, "symmetry": "A (∥ b)", "relative_intensity": 0, "raman_active": true, "kinetic_energy": "O 64%, H 23%", "motion": "shifts H₂O groups"}, {"frequency_cm-1": 286, "symmetry": "B (⊥ b)", "relative_intensity": 2, "raman_active": true, "kinetic_energy": "O 63%, H 20%", "motion": "shifts H₂O groups"}, {"frequency_cm-1": 298, "symmetry": "A (∥ b)", "relative_intensity": 0, "raman_active": true, "kinetic_energy": "O 46%, H 20%, C 17%", "motion": "bends C₄H₆O₄N groups"}, {"frequency_cm-1": 298, "symmetry": "B (⊥ b)", "relative_intensity": 1, "raman_active": true, "kinetic_energy": "O 49%, H 25%"}, {"frequency_cm-1": 310, "symmetry": "B (⊥ b)", "relative_intensity": 0, "raman_active": true, "kinetic_energy": "H 48%, O 34%", "motion": "bends C₄H₆O₄N groups"}, {"frequency_cm-1": 314, "symmetry": "A (∥ b)", "relative_intensity": 0, "raman_active": true, "kinetic_energy": "O 49%, H 42%"}, {"frequency_cm-1": 323, "symmetry": "A (∥ b)", "relative_intensity": 0, "raman_active": true, "kinetic_energy": "O 63%, H 28%", "motion": "shifts H₂O groups"}, {"frequency_cm-1": 328, "symmetry": "B (⊥ b)", "relative_intensity": 0, "raman_active": true, "kinetic_energy": "O 79%", "motion": "shifts H₂O groups"}, {"frequency_cm-1": 330, "symmetry": "A (∥ b)", "relative_intensity": 0, "raman_active": true, "kinetic_energy": "O 61%, H 28%", "motion": "shifts H₂O groups"}, {"frequency_cm-1": 332, "symmetry": "B (⊥ b)", "relative_intensity": 2, "raman_active": true, "kinetic_energy": "O 52%, H 36%"}, {"frequency_cm-1": 352, "symmetry": "B (⊥ b)", "relative_intensity": 0, "raman_active": true, "kinetic_energy": "O 78%", "motion": "shifts H₂O groups"}, {"frequency_cm-1": 354, "symmetry": "A (∥ b)", "relative_intensity": 0, "raman_active": true, "kinetic_energy": "O 76%", "motion": "shifts H₂O groups"}, {"frequency_cm-1": 362, "symmetry": "B (⊥ b)", "relative_intensity": 0, "raman_active": true, "kinetic_energy": "O 74%", "motion": "shifts H₂O groups"}, {"frequency_cm-1": 368, "symmetry": "A (∥ b)", "relative_intensity": 0, "raman_active": true, "kinetic_energy": "O 76%", "motion": "shifts H₂O groups"}, {"frequency_cm-1": 376, "symmetry": "B (⊥ b)", "relative_intensity": 5, "raman_active": true, "kinetic_energy": "H 36%, O 26%, N 22%", "motion": "bends C₄H₆O₄N groups"}, {"frequency_cm-1": 377, "symmetry": "A (∥ b)", "relative_intensity": 0, "raman_active": true, "kinetic_energy": "H 34%, O 33%, N 19%", "motion": "bends C₄H₆O₄N groups"}, {"frequency_cm-1": 403, "symmetry": "A (∥ b)", "relative_intensity": 1, "raman_active": true, "kinetic_energy": "O 51%, C 26%", "motion": "bends C₄H₆O₄N groups"}, {"frequency_cm-1": 408, "symmetry": "B (⊥ b)", "relative_intensity": 0, "raman_active": true, "kinetic_energy": "O 50%, C 30%", "motion": "bends C₄H₆O₄N groups"}, {"frequency_cm-1": 435, "symmetry": "A (∥ b)", "relative_intensity": 10, "raman_active": true, "kinetic_energy": "H 94%", "motion": "turns H₂O groups"}, {"frequency_cm-1": 437, "symmetry": "B (⊥ b)", "relative_intensity": 3, "raman_active": true, "kinetic_energy": "H 94%", "motion": "turns H₂O groups"}, {"frequency_cm-1": 501, "symmetry": "B (⊥ b)", "relative_intensity": 0, "raman_active": true, "kinetic_energy": "H 69%, O 16%", "motion": "turns H₂O groups"}, {"frequency_cm-1": 503, "symmetry": "A (∥ b)", "relative_intensity": 2, "raman_active": true, "kinetic_energy": "H 55%, O 24%, C 18%"}, {"frequency_cm-1": 509, "symmetry": "A (∥ b)", "relative_intensity": 0, "raman_active": true, "kinetic_energy": "H 64%, O 20%", "motion": "turns H₂O groups"}, {"frequency_cm-1": 511, "symmetry": "B (⊥ b)", "relative_intensity": 1, "raman_active": true, "kinetic_energy": "H 52%, O 26%, C 18%", "motion": "bends C₄H₆O₄N groups"}, {"frequency_cm-1": 523, "symmetry": "A (∥ b)", "relative_intensity": 0, "raman_active": true, "kinetic_energy": "H 41%, O 30%, C 23%"}, {"frequency_cm-1": 534, "symmetry": "B (⊥ b)", "relative_intensity": 7, "raman_active": true, "kinetic_energy": "O 38%, H 28%, C 25%", "motion": "bends C₄H₆O₄N groups"}, {"frequency_cm-1": 545, "symmetry": "A (∥ b)", "relative_intensity": 0, "raman_active": true, "kinetic_energy": "H 74%, O 15%", "motion": "turns H₂O groups"}, {"frequency_cm-1": 552, "symmetry": "B (⊥ b)", "relative_intensity": 5, "raman_active": true, "kinetic_energy": "H 89%", "motion": "turns H₂O groups"}, {"frequency_cm-1": 558, "symmetry": "B (⊥ b)", "relative_intensity": 1, "raman_active": true, "kinetic_energy": "H 68%, O 17%", "motion": "turns H₂O groups"}, {"frequency_cm-1": 564, "symmetry": "A (∥ b)", "relative_intensity": 3, "raman_active": true, "kinetic_energy": "H 75%", "motion": "turns H₂O groups"}, {"frequency_cm-1": 570, "symmetry": "B (⊥ b)", "relative_intensity": 0, "raman_active": true, "kinetic_energy": "H 79%", "motion": "turns H₂O groups"}, {"frequency_cm-1": 571, "symmetry": "A (∥ b)", "relative_intensity": 5, "raman_active": true, "kinetic_energy": "H 66%, O 19%", "motion": "turns H₂O groups"}, {"frequency_cm-1": 576, "symmetry": "B (⊥ b)", "relative_intensity": 3, "raman_active": true, "kinetic_energy": "H 44%, C 27%, O 22%", "motion": "bends C₄H₆O₄N groups"}, {"frequency_cm-1": 578, "symmetry": "A (∥ b)", "relative_intensity": 2, "raman_active": true, "kinetic_energy": "H 55%, C 25%, O 16%", "motion": "bends C₄H₆O₄N groups"}, {"frequency_cm-1": 595, "symmetry": "A (∥ b)", "relative_intensity": 0, "raman_active": true, "kinetic_energy": "H 93%", "motion": "turns H₂O groups"}, {"frequency_cm-1": 597, "symmetry": "B (⊥ b)", "relative_intensity": 2, "raman_active": true, "kinetic_energy": "H 94%", "motion": "turns H₂O groups"}, {"frequency_cm-1": 625, "symmetry": "A (∥ b)", "relative_intensity": 0, "raman_active": true, "kinetic_energy": "H 49%, O 29%, C 22%"}, {"frequency_cm-1": 627, "symmetry": "B (⊥ b)", "relative_intensity": 1, "raman_active": true, "kinetic_energy": "H 36%, O 36%, C 27%", "motion": "bends C₄H₆O₄N groups"}, {"frequency_cm-1": 633, "symmetry": "A (∥ b)", "relative_intensity": 4, "raman_active": true, "kinetic_energy": "H 95%", "motion": "turns H₂O groups"}, {"frequency_cm-1": 644, "symmetry": "B (⊥ b)", "relative_intensity": 7, "raman_active": true, "kinetic_energy": "H 94%", "motion": "turns H₂O groups"}, {"frequency_cm-1": 658, "symmetry": "A (∥ b)", "relative_intensity": 0, "raman_active": true, "kinetic_energy": "H 67%, O 17%, C 16%", "motion": "turns H₂O groups"}, {"frequency_cm-1": 660, "symmetry": "B (⊥ b)", "relative_intensity": 3, "raman_active": true, "kinetic_energy": "H 93%", "motion": "turns H₂O groups"}, {"frequency_cm-1": 662, "symmetry": "A (∥ b)", "relative_intensity": 5, "raman_active": true, "kinetic_energy": "H 93%", "motion": "turns H₂O groups"}, {"frequency_cm-1": 672, "symmetry": "B (⊥ b)", "relative_intensity": 11, "raman_active": true, "kinetic_energy": "H 77%", "motion": "turns H₂O groups"}, {"frequency_cm-1": 674, "symmetry": "A (∥ b)", "relative_intensity": 6, "raman_active": true, "kinetic_energy": "H 91%", "motion": "turns H₂O groups"}, {"frequency_cm-1": 678, "symmetry": "B (⊥ b)", "relative_intensity": 2, "raman_active": true, "kinetic_energy": "H 73%", "motion": "turns H₂O groups"}, {"frequency_cm-1": 685, "symmetry": "A (∥ b)", "relative_intensity": 1, "raman_active": true, "kinetic_energy": "H 36%, C 35%, O 29%", "motion": "bends C₄H₆O₄N groups"}, {"frequency_cm-1": 695, "symmetry": "B (⊥ b)", "relative_intensity": 0, "raman_active": true, "kinetic_energy": "H 62%, O 19%, C 19%", "motion": "turns H₂O groups"}, {"frequency_cm-1": 697, "symmetry": "B (⊥ b)", "relative_intensity": 3, "raman_active": true, "kinetic_energy": "H 94%", "motion": "turns H₂O groups"}, {"frequency_cm-1": 700, "symmetry": "A (∥ b)", "relative_intensity": 0, "raman_active": true, "kinetic_energy": "H 95%", "motion": "turns H₂O groups"}, {"frequency_cm-1": 703, "symmetry": "B (⊥ b)", "relative_intensity": 0, "raman_active": true, "kinetic_energy": "H 62%, C 23%", "motion": "turns H₂O groups"}, {"frequency_cm-1": 709, "symmetry": "A (∥ b)", "relative_intensity": 0, "raman_active": true, "kinetic_energy": "H 70%, C 18%", "motion": "turns H₂O groups"}, {"frequency_cm-1": 820, "symmetry": "A (∥ b)", "relative_intensity": 1, "raman_active": true, "kinetic_energy": "C 57%, O 23%, H 16%", "motion": "bends C₄H₆O₄N groups"}, {"frequency_cm-1": 823, "symmetry": "B (⊥ b)", "relative_intensity": 2, "raman_active": true, "kinetic_energy": "C 58%, O 23%, H 16%", "motion": "bends C₄H₆O₄N groups"}, {"frequency_cm-1": 868, "symmetry": "B (⊥ b)", "relative_intensity": 1, "raman_active": true, "kinetic_energy": "C 41%, O 30%, H 18%"}, {"frequency_cm-1": 870, "symmetry": "A (∥ b)", "relative_intensity": 0, "raman_active": true, "kinetic_energy": "C 42%, O 30%, H 17%"}, {"frequency_cm-1": 915, "symmetry": "B (⊥ b)", "relative_intensity": 0, "raman_active": true, "kinetic_energy": "C 46%, H 27%, O 23%", "motion": "bends C₄H₆O₄N groups"}, {"frequency_cm-1": 916, "symmetry": "A (∥ b)", "relative_intensity": 0, "raman_active": true, "kinetic_energy": "C 47%, H 27%, O 21%", "motion": "bends C₄H₆O₄N groups"}, {"frequency_cm-1": 948, "symmetry": "A (∥ b)", "relative_intensity": 0, "raman_active": true, "kinetic_energy": "C 45%, O 32%, H 19%"}, {"frequency_cm-1": 951, "symmetry": "B (⊥ b)", "relative_intensity": 0, "raman_active": true, "kinetic_energy": "C 45%, O 30%, H 20%"}, {"frequency_cm-1": 1003, "symmetry": "A (∥ b)", "relative_intensity": 0, "raman_active": true, "kinetic_energy": "H 43%, C 37%", "motion": "bends C₄H₆O₄N groups"}, {"frequency_cm-1": 1004, "symmetry": "B (⊥ b)", "relative_intensity": 0, "raman_active": true, "kinetic_energy": "H 42%, C 37%", "motion": "bends C₄H₆O₄N groups"}, {"frequency_cm-1": 1068, "symmetry": "B (⊥ b)", "relative_intensity": 3, "raman_active": true, "kinetic_energy": "H 54%, C 33%", "motion": "bends C₄H₆O₄N groups"}, {"frequency_cm-1": 1069, "symmetry": "A (∥ b)", "relative_intensity": 0, "raman_active": true, "kinetic_energy": "H 54%, C 33%", "motion": "bends C₄H₆O₄N groups"}, {"frequency_cm-1": 1123, "symmetry": "A (∥ b)", "relative_intensity": 0, "raman_active": true, "kinetic_energy": "H 52%, C 36%", "motion": "bends C₄H₆O₄N groups"}, {"frequency_cm-1": 1124, "symmetry": "B (⊥ b)", "relative_intensity": 2, "raman_active": true, "kinetic_energy": "H 51%, C 37%", "motion": "bends C₄H₆O₄N groups"}, {"frequency_cm-1": 1145, "symmetry": "B (⊥ b)", "relative_intensity": 5, "raman_active": true, "kinetic_energy": "H 79%", "motion": "bends C₄H₆O₄N groups"}, {"frequency_cm-1": 1147, "symmetry": "A (∥ b)", "relative_intensity": 0, "raman_active": true, "kinetic_energy": "H 79%", "motion": "bends C₄H₆O₄N groups"}, {"frequency_cm-1": 1241, "symmetry": "A (∥ b)", "relative_intensity": 0, "raman_active": true, "kinetic_energy": "H 69%, C 28%", "motion": "bends C₄H₆O₄N groups"}, {"frequency_cm-1": 1242, "symmetry": "B (⊥ b)", "relative_intensity": 0, "raman_active": true, "kinetic_energy": "H 68%, C 28%", "motion": "bends C₄H₆O₄N groups"}, {"frequency_cm-1": 1316, "symmetry": "B (⊥ b)", "relative_intensity": 1, "raman_active": true, "kinetic_energy": "H 48%, C 38%", "motion": "bends C₄H₆O₄N groups"}, {"frequency_cm-1": 1318, "symmetry": "A (∥ b)", "relative_intensity": 3, "raman_active": true, "kinetic_energy": "H 49%, C 37%", "motion": "bends C₄H₆O₄N groups"}, {"frequency_cm-1": 1335, "symmetry": "A (∥ b)", "relative_intensity": 0, "raman_active": true, "kinetic_energy": "H 55%, C 36%", "motion": "bends C₄H₆O₄N groups"}, {"frequency_cm-1": 1339, "symmetry": "B (⊥ b)", "relative_intensity": 0, "raman_active": true, "kinetic_energy": "H 58%, C 35%", "motion": "bends C₄H₆O₄N groups"}, {"frequency_cm-1": 1367, "symmetry": "B (⊥ b)", "relative_intensity": 6, "raman_active": true, "kinetic_energy": "H 69%, C 19%", "motion": "bends C₄H₆O₄N groups"}, {"frequency_cm-1": 1370, "symmetry": "A (∥ b)", "relative_intensity": 0, "raman_active": true, "kinetic_energy": "H 69%, C 19%", "motion": "bends C₄H₆O₄N groups"}, {"frequency_cm-1": 1413, "symmetry": "A (∥ b)", "relative_intensity": 10, "raman_active": true, "kinetic_energy": "H 61%, C 26%", "motion": "bends C₄H₆O₄N groups"}, {"frequency_cm-1": 1415, "symmetry": "B (⊥ b)", "relative_intensity": 0, "raman_active": true, "kinetic_energy": "H 62%, C 26%", "motion": "bends C₄H₆O₄N groups"}, {"frequency_cm-1": 1449, "symmetry": "A (∥ b)", "relative_intensity": 0, "raman_active": true, "kinetic_energy": "C 41%, H 36%, O 21%"}, {"frequency_cm-1": 1450, "symmetry": "B (⊥ b)", "relative_intensity": 13, "raman_active": true, "kinetic_energy": "C 48%, O 26%, H 24%", "motion": "stretches C–O symmetrically"}, {"frequency_cm-1": 1456, "symmetry": "B (⊥ b)", "relative_intensity": 8, "raman_active": true, "kinetic_energy": "C 45%, H 31%, O 24%", "motion": "stretches C–O symmetrically"}, {"frequency_cm-1": 1457, "symmetry": "A (∥ b)", "relative_intensity": 3, "raman_active": true, "kinetic_energy": "C 50%, O 29%, H 21%", "motion": "stretches C–O symmetrically"}, {"frequency_cm-1": 1487, "symmetry": "A (∥ b)", "relative_intensity": 13, "raman_active": true, "kinetic_energy": "H 76%", "motion": "bends C₄H₆O₄N groups"}, {"frequency_cm-1": 1489, "symmetry": "B (⊥ b)", "relative_intensity": 7, "raman_active": true, "kinetic_energy": "H 78%", "motion": "bends C₄H₆O₄N groups"}, {"frequency_cm-1": 1567, "symmetry": "A (∥ b)", "relative_intensity": 0, "raman_active": true, "kinetic_energy": "H 59%, C 27%", "motion": "bends H₂O groups"}, {"frequency_cm-1": 1576, "symmetry": "B (⊥ b)", "relative_intensity": 7, "raman_active": true, "kinetic_energy": "H 87%", "motion": "bends H₂O groups"}, {"frequency_cm-1": 1580, "symmetry": "A (∥ b)", "relative_intensity": 5, "raman_active": true, "kinetic_energy": "C 42%, H 40%, O 17%", "motion": "stretches C–O antisymmetrically"}, {"frequency_cm-1": 1598, "symmetry": "A (∥ b)", "relative_intensity": 7, "raman_active": true, "kinetic_energy": "H 66%, C 23%"}, {"frequency_cm-1": 1602, "symmetry": "B (⊥ b)", "relative_intensity": 51, "raman_active": true, "kinetic_energy": "C 46%, H 36%, O 18%", "motion": "stretches C–O antisymmetrically"}, {"frequency_cm-1": 1610, "symmetry": "B (⊥ b)", "relative_intensity": 14, "raman_active": true, "kinetic_energy": "H 77%, C 15%", "motion": "bends C₄H₆O₄N groups"}, {"frequency_cm-1": 1614, "symmetry": "B (⊥ b)", "relative_intensity": 12, "raman_active": true, "kinetic_energy": "H 79%"}, {"frequency_cm-1": 1615, "symmetry": "A (∥ b)", "relative_intensity": 3, "raman_active": true, "kinetic_energy": "H 74%, C 17%", "motion": "bends C₄H₆O₄N groups"}, {"frequency_cm-1": 1619, "symmetry": "A (∥ b)", "relative_intensity": 4, "raman_active": true, "kinetic_energy": "H 89%", "motion": "bends H₂O groups"}, {"frequency_cm-1": 1622, "symmetry": "B (⊥ b)", "relative_intensity": 2, "raman_active": true, "kinetic_energy": "H 87%", "motion": "bends H₂O groups"}, {"frequency_cm-1": 1623, "symmetry": "A (∥ b)", "relative_intensity": 0, "raman_active": true, "kinetic_energy": "H 87%"}, {"frequency_cm-1": 1632, "symmetry": "B (⊥ b)", "relative_intensity": 8, "raman_active": true, "kinetic_energy": "H 89%", "motion": "bends H₂O groups"}, {"frequency_cm-1": 1637, "symmetry": "A (∥ b)", "relative_intensity": 14, "raman_active": true, "kinetic_energy": "H 70%, C 19%", "motion": "bends H₂O groups"}, {"frequency_cm-1": 1647, "symmetry": "B (⊥ b)", "relative_intensity": 1, "raman_active": true, "kinetic_energy": "H 87%", "motion": "bends H₂O groups"}, {"frequency_cm-1": 1661, "symmetry": "A (∥ b)", "relative_intensity": 1, "raman_active": true, "kinetic_energy": "H 86%", "motion": "bends H₂O groups"}, {"frequency_cm-1": 1671, "symmetry": "B (⊥ b)", "relative_intensity": 0, "raman_active": true, "kinetic_energy": "C 51%, H 26%, O 22%", "motion": "stretches C–O antisymmetrically"}, {"frequency_cm-1": 3023, "symmetry": "A (∥ b)", "relative_intensity": 0, "raman_active": true, "kinetic_energy": "H 94%", "motion": "stretches C–H"}, {"frequency_cm-1": 3024, "symmetry": "B (⊥ b)", "relative_intensity": 0, "raman_active": true, "kinetic_energy": "H 94%", "motion": "stretches C–H"}, {"frequency_cm-1": 3054, "symmetry": "A (∥ b)", "relative_intensity": 0, "raman_active": true, "kinetic_energy": "H 92%", "motion": "stretches C–H"}, {"frequency_cm-1": 3054, "symmetry": "B (⊥ b)", "relative_intensity": 0, "raman_active": true, "kinetic_energy": "H 92%", "motion": "stretches C–H"}, {"frequency_cm-1": 3084, "symmetry": "A (∥ b)", "relative_intensity": 2, "raman_active": true, "kinetic_energy": "H 91%", "motion": "stretches C–H antisymmetrically"}, {"frequency_cm-1": 3086, "symmetry": "B (⊥ b)", "relative_intensity": 0, "raman_active": true, "kinetic_energy": "H 91%", "motion": "stretches C–H antisymmetrically"}, {"frequency_cm-1": 3166, "symmetry": "A (∥ b)", "relative_intensity": 1, "raman_active": true, "kinetic_energy": "H 94%", "motion": "stretches N–H"}, {"frequency_cm-1": 3169, "symmetry": "B (⊥ b)", "relative_intensity": 49, "raman_active": true, "kinetic_energy": "H 94%", "motion": "stretches N–H"}, {"frequency_cm-1": 3254, "symmetry": "A (∥ b)", "relative_intensity": 0, "raman_active": true, "kinetic_energy": "H 94%", "motion": "stretches N–H"}, {"frequency_cm-1": 3257, "symmetry": "B (⊥ b)", "relative_intensity": 53, "raman_active": true, "kinetic_energy": "H 94%", "motion": "stretches N–H"}, {"frequency_cm-1": 3299, "symmetry": "A (∥ b)", "relative_intensity": 2, "raman_active": true, "kinetic_energy": "H 94%", "motion": "stretches O–H"}, {"frequency_cm-1": 3307, "symmetry": "B (⊥ b)", "relative_intensity": 72, "raman_active": true, "kinetic_energy": "H 94%", "motion": "stretches O–H"}, {"frequency_cm-1": 3354, "symmetry": "A (∥ b)", "relative_intensity": 12, "raman_active": true, "kinetic_energy": "H 92%", "motion": "stretches N–H antisymmetrically"}, {"frequency_cm-1": 3356, "symmetry": "B (⊥ b)", "relative_intensity": 14, "raman_active": true, "kinetic_energy": "H 92%", "motion": "stretches N–H antisymmetrically"}, {"frequency_cm-1": 3400, "symmetry": "A (∥ b)", "relative_intensity": 63, "raman_active": true, "kinetic_energy": "H 95%", "motion": "stretches O–H"}, {"frequency_cm-1": 3400, "symmetry": "B (⊥ b)", "relative_intensity": 3, "raman_active": true, "kinetic_energy": "H 95%", "motion": "stretches O–H"}, {"frequency_cm-1": 3434, "symmetry": "B (⊥ b)", "relative_intensity": 97, "raman_active": true, "kinetic_energy": "H 95%", "motion": "stretches O–H"}, {"frequency_cm-1": 3438, "symmetry": "A (∥ b)", "relative_intensity": 0, "raman_active": true, "kinetic_energy": "H 94%", "motion": "stretches O–H"}, {"frequency_cm-1": 3454, "symmetry": "B (⊥ b)", "relative_intensity": 10, "raman_active": true, "kinetic_energy": "H 94%", "motion": "stretches O–H"}, {"frequency_cm-1": 3455, "symmetry": "A (∥ b)", "relative_intensity": 0, "raman_active": true, "kinetic_energy": "H 95%", "motion": "stretches O–H"}, {"frequency_cm-1": 3482, "symmetry": "B (⊥ b)", "relative_intensity": 32, "raman_active": true, "kinetic_energy": "H 94%", "motion": "stretches O–H"}, {"frequency_cm-1": 3485, "symmetry": "A (∥ b)", "relative_intensity": 20, "raman_active": true, "kinetic_energy": "H 93%", "motion": "stretches O–H"}, {"frequency_cm-1": 3502, "symmetry": "A (∥ b)", "relative_intensity": 13, "raman_active": true, "kinetic_energy": "H 95%", "motion": "stretches O–H"}, {"frequency_cm-1": 3512, "symmetry": "B (⊥ b)", "relative_intensity": 22, "raman_active": true, "kinetic_energy": "H 96%", "motion": "stretches O–H symmetrically"}, {"frequency_cm-1": 3547, "symmetry": "A (∥ b)", "relative_intensity": 0, "raman_active": true, "kinetic_energy": "H 93%", "motion": "stretches O–H antisymmetrically"}, {"frequency_cm-1": 3548, "symmetry": "B (⊥ b)", "relative_intensity": 100, "raman_active": true, "kinetic_energy": "H 93%", "motion": "stretches O–H antisymmetrically"}, {"frequency_cm-1": 3580, "symmetry": "B (⊥ b)", "relative_intensity": 7, "raman_active": true, "kinetic_energy": "H 93%", "motion": "stretches O–H"}, {"frequency_cm-1": 3596, "symmetry": "A (∥ b)", "relative_intensity": 5, "raman_active": true, "kinetic_energy": "H 93%", "motion": "stretches O–H"}]}, "structure": {"cell": {"a": 9.019, "b": 7.321, "c": 9.201, "beta": 91.35}, "sites": [["N", "2a", 0.156, 0.0162, 0.2838], ["H", "2a", 0.0613, 0.0211, 0.2182], ["H", "2a", 0.1228, 1.0145, 0.3903], ["H", "2a", 0.1569, 0.7349, 0.2577], ["H", "2a", 0.1667, 0.4221, 0.2597], ["H", "2a", 0.1839, 0.7203, 0.6525], ["H", "2a", 0.1706, 0.0345, 0.6852], ["H", "2a", 0.2212, 0.1289, 0.2672], ["H", "2a", 0.2194, 0.4095, 0.0978], ["H", "2a", 0.2066, 0.8813, 0.0184], ["H", "2a", 0.2443, 0.5835, 0.7702], ["H", "2a", 0.2391, 0.3486, 0.4854], ["H", "2a", 0.2331, 0.1751, 0.7984], ["H", "2a", 0.3402, 0.7175, 0.068], ["H", "2a", 0.3837, 0.2609, 0.5584], ["Sm", "2a", 0.4837, 0.8846, 0.717], ["C", "2a", 0.2376, 0.8458, 0.2499], ["C", "2a", 0.2967, 0.8516, 0.0969], ["C", "2a", 0.3575, 0.8114, 0.3666], ["C", "2a", 0.4191, 0.9905, 0.0764], ["O", "2a", 0.254, 0.4043, 0.2001], ["O", "2a", 0.2617, 0.073, 0.7361], ["O", "2a", 0.2747, 0.6768, 0.7004], ["O", "2a", 0.3426, 0.3178, 0.4703], ["O", "2a", 0.3534, 0.9016, 0.4813], ["O", "2a", 0.4483, 0.0998, 0.1791], ["O", "2a", 0.4517, 0.6895, 0.3388], ["O", "2a", 0.4849, 0.9897, 0.9577], ["Cl", "2a", 0.0088, 0.3976, 0.425], ["Cl", "2a", 0.1253, 0.3962, 0.8969]], "relaxed_in": "r²SCAN+rVV10", "starting_structure": "a measured one from the Crystallography Open Database"}, "ground_state": {"method": "r²SCAN+rVV10", "program": "our DFT code", "energy_above_hull_meV_per_atom": 59, "magnetic_order_without_4f_moments": "none"}, "notes_on_the_results": {"notes": ["The second strongest line, at 3434 cm⁻¹, is 97% as strong as the strongest, so a small error could make them change places.", "The Born charges, as means over directions and each element's atoms, are −0.72 for N, 0.47 for H, 4.11 for Sm, 0.92 for C, −1.40 for O and −1.20 for Cl. A line's dipole needn't follow from the mean Born charges, since their principal values run from −0.05 to 1.49 for H, from −0.44 to 3.36 for C, from −3.19 to −0.61 for O and from −1.62 to −0.92 for Cl.", "The lowest vibration at Γ, at 35 cm⁻¹, is too near zero to tell whether the crystal would distort.", "The remaining notes are on the crystal's structure and ground state.", "Its volume ends 5% smaller than in the measured structure from which it began. The calculation leaves out thermal and zero-point expansion."]}, "run_times": {"this_property": ["Our DFT code, r²SCAN+rVV10 finite-difference Γ-point phonons with their ground state (60 atoms, 16 k-points): 2.0 h on 16 vCPUs (AMD EPYC).", "Our DFT code, r²SCAN DFPT permittivity and Born charges with their ground state (60 atoms, 16 k-points): 6.1 min on 16 vCPUs (Intel Xeon).", "Together these used 33 vCPU-hours."]}}